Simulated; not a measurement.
{"formula": "Sr3Au2Sn3", "space_group": "Cmcm", "property": "electric field gradients and quadrupole couplings", "method": {"name": "r²SCAN", "program": "dft", "known_error": "These runs use's own PAW data, which differ from the ground state's."}, "notes": ["The gradients are for atoms at rest. Vzz is the tensor's principal value of largest size. A coupling is the size of eQVzz/h, for the isotope's tabulated quadrupole moment Q (Stone, IAEA, INDC(NDS)-0833, 2021). A site's number counts its element's sites in the structure's order.", "Spin–orbit coupling is left out, which can move the gradients at and beside Au and Sn. In our tests it moved some heavy elements' by next to nothing, and Bi's in Bi₂Se₃ by over half."], "caution": "Some of these results are doubtful; see the notes after them.", "values": {"sites": {"Sr1": {"Vzz_1e21_V_per_m2": 0.87, "asymmetry": 0.99, "isotope": "87Sr", "quadrupole_coupling_size_MHz": 6.38, "highest_NQR_line_MHz": 0.975}, "Sr2": {"Vzz_1e21_V_per_m2": 1.89, "asymmetry": 0.11, "isotope": "87Sr", "quadrupole_coupling_size_MHz": 13.9, "highest_NQR_line_MHz": 2.32}, "Au": {"Vzz_1e21_V_per_m2": 18.8, "asymmetry": 0.26, "Vzz_axis": "towards a neighbouring Sn", "isotope": "197Au", "quadrupole_coupling_size_MHz": 249, "highest_NQR_line_MHz": 126}, "Sn1": {"Vzz_1e21_V_per_m2": 11.8, "asymmetry": 0.28}, "Sn2": {"Vzz_1e21_V_per_m2": 14.5, "asymmetry": 0.15}}}, "structure": {"cell": {"a": 4.819, "b": 11.593, "c": 16.259}, "sites": [["Sr", "4c", 0, 0.1282, 0.25], ["Sr", "8f", 0, 0.4062, 0.1098], ["Au", "8f", 0, 0.3021, 0.6037], ["Sn", "4c", 0, 0.8318, 0.25], ["Sn", "8f", 0, 0.1201, 0.0354]], "relaxed_in": "r²SCAN", "starting_structure": "a calculated one from the Alexandria database"}, "ground_state": {"method": "r²SCAN", "program": "dft", "energy_above_hull_meV_per_atom": 33, "magnetic_order": "none"}, "notes_on_the_results": {"notes": ["By Löwdin's projections in the DFT code, Au's d orbitals hold 9.63 electrons, and dxy + dx²−y² − (dxz + dyz)/2 − dz² is −0.03, with z along the axis of Vzz. These counts move charge from anions to cations, so they compare only between sites with like neighbours, and to about 0.03 electron. A positive imbalance makes Vzz more positive, but uneven p orbitals, which aren't counted, often outweigh it.", "The gradient at Au is less sure than the known error says. Those of linear gold(I) were 11 to 38% too small, and those of square-planar gold(III) up to 1.9 mm/s off, most of all where the measured one is near zero.", "At Sr1, Sr2, Sn1 and Sn2, a coarser mesh of k-points may change the gradient by up to a quarter, or by 0.04 × 10²¹ V/m² where it is small.", "Where the asymmetry is near 1, Vzz's sign and axis say little."]}, "run_times": {"this_property": ["r²SCAN single point with electric field gradients (16 atoms, 480 k-points): 2.6 min on 4 vCPUs (Intel Xeon).", "r²SCAN single point with electric field gradients on a coarser k-mesh as a check (16 atoms, 240 k-points): 1.9 min on 4 vCPUs (Intel Xeon).", "r²SCAN single point (16 atoms, 240 k-points): 27 s on 16 vCPUs (AMD EPYC).", "Together these used 25 vCPU-minutes."]}}